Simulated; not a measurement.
{"formula": "Pt4Sn", "space_group": "I4/m", "property": "plasma frequency and Fermi velocity", "method": {"name": "r²SCAN", "program": "The DFT code and BoltzTraP2 26.3.1", "known_error": "In our tests on 28 metals, its plasma frequencies missed the measured ones by 13% in the median and were mostly too high, most of all in the magnets Fe and FeSn, at 1.7 and 2.6 times the measured."}, "notes": ["BoltzTraP2 interpolated the bands from 914 irreducible k-points. The sums over the Fermi surface are at 300 K, without spin–orbit coupling. The plasma frequency is Drude's, unscreened. All electrons are taken to have one mean free path λ, which isn't calculated. Correlations that make electrons heavier are left out."], "values": {"plasma_frequency_eV": 5.04, "rms_fermi_velocity_1e5_m_per_s": 5.04, "resistivity_times_mean_free_path_1e-16_ohm_m2": 10.6, "lowest_plasma_frequency_eV": 4.79, "highest_plasma_frequency_eV": 5.16, "resistivity_times_mean_free_path_along_best_axis_1e-16_ohm_m2": 10.4, "resistivity_times_mean_free_path_along_worst_axis_1e-16_ohm_m2": 11.1}, "structure": {"cell": {"a": 6.284, "c": 4.095}, "sites": [["Pt", "8h", 0.1971, 0.401, 0], ["Sn", "2a", 0, 0, 0]], "relaxed_in": "r²SCAN", "starting_structure": "a calculated one from the Alexandria database"}, "ground_state": {"method": "r²SCAN", "program": "dft", "energy_above_hull_meV_per_atom": 88, "magnetic_order": "none"}, "notes_on_the_results": {"notes": ["The plasma frequency is 5.16 eV in the ab plane and 4.79 along c, with a root mean square of 5.04. On their own k-mesh, these sums have 0.62 states per eV and atom at the Fermi level.", "The resistivity times λ is 10.4 × 10⁻¹⁶ Ω m² in the ab plane and 11.1 along c, with a harmonic mean of 10.6."]}, "run_times": {"this_property": ["r²SCAN single point with band energies, 4 runs (5 atoms, 640 k-points): from 7 s (bands at 125 k-points) to 21 s (bands at 320 k-points) on 4 vCPUs, summing to 67 s.", "r²SCAN single point with band energies (5 atoms, 640 k-points, bands at 914 k-points): 14 s on 16 vCPUs (Intel Xeon).", "BoltzTraP2, band interpolation and Boltzmann transport, 3 runs (5 atoms, 6 bands): from 13 s (125 irreducible k-points) to 16 s (914 irreducible k-points) on 4 vCPUs (AMD EPYC), summing to 42 s.", "Together these used 11 vCPU-minutes."]}}